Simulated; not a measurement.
{"formula": "Sc2AlSi2", "space_group": "P4/mbm", "property": "plasma frequency and Fermi velocity", "method": {"name": "r²SCAN", "program": "The DFT code and BoltzTraP2 26.3.1", "known_error": "In our tests on 28 metals, its plasma frequencies missed the measured ones by 13% in the median and were mostly too high, most of all in the magnets Fe and FeSn, at 1.7 and 2.6 times the measured."}, "notes": ["BoltzTraP2 interpolated the bands from 308 irreducible k-points. The sums over the Fermi surface are at 300 K, without spin–orbit coupling. The plasma frequency is Drude's, unscreened. All electrons are taken to have one mean free path λ, which isn't calculated. Correlations that make electrons heavier are left out."], "structure": {"cell": {"a": 6.584, "c": 3.998}, "sites": [["Sc", "4g", 0.1759, 0.6759, 0], ["Al", "2b", 0, 0, 0.5], ["Si", "4h", 0.374, 0.874, 0.5]], "relaxed_in": "r²SCAN", "starting_structure": "a calculated one from the Materials Project"}, "values": {"plasma_frequency_eV": 3.31, "rms_fermi_velocity_1e5_m_per_s": 4.81, "resistivity_times_mean_free_path_1e-16_ohm_m2": 22.4, "lowest_plasma_frequency_eV": 3.28, "highest_plasma_frequency_eV": 3.39, "resistivity_times_mean_free_path_along_best_axis_1e-16_ohm_m2": 20.7, "resistivity_times_mean_free_path_along_worst_axis_1e-16_ohm_m2": 23.4}, "ground_state": {"method": "r²SCAN", "program": "dft", "energy_above_hull_meV_per_atom": 0, "magnetic_order": "none"}, "notes_on_the_results": {"notes": ["The plasma frequency is 3.28 eV in the ab plane and 3.39 along c, with a root mean square of 3.31.", "The resistivity times λ is 23.4 × 10⁻¹⁶ Ω m² in the ab plane and 20.7 along c, with a harmonic mean of 22.4."]}, "run_times": {"this_property": ["r²SCAN single point with band energies (10 atoms, 250 k-points, bands at 54 k-points): 6 s on 4 vCPUs (AMD EPYC).", "r²SCAN single point with band energies, 4 runs (10 atoms, 250 k-points): from 5 s (bands at 126 k-points) to 12 s (bands at 308 k-points) on 16 vCPUs (AMD EPYC), summing to 33 s.", "BoltzTraP2, band interpolation and Boltzmann transport, 3 runs (10 atoms, 5 bands): from 3 s (54 irreducible k-points) to 4 s (126 irreducible k-points) on 4 vCPUs (Intel Xeon), summing to 10 s.", "Together these used 9.9 vCPU-minutes."]}}